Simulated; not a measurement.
{"formula": "RbEuPO4", "space_group": "Pnma", "property": "refractive index and optical absorption", "method": {"name": "r²SCAN by independent particles, moved to HSE06's gap, without excitons, local fields, phonons or spin–orbit coupling", "program": "dft", "known_error": "We have no test on magnets, and in our tests on 54 other crystals with direct gaps over 1.2 eV, it missed the refractive index measured below the gap by 3% on average."}, "notes": ["The onsets share the error of HSE06's gap. In our tests on three rock-salt chalcogenides of divalent europium, HSE06's gap was 1 to 1.5 eV narrower than the measured one, and we have no test on its other compounds.", "The remaining notes are on the crystal's structure and ground state.", "r²SCAN can make the volume of a compound of divalent Eu 5% too small.", "r²SCAN puts europium's filled 4f states too high, so the real gap may be much wider than r²SCAN's.", "r²SCAN can choose the wrong magnetic order, or give one to a crystal that really has none."], "caution": "Some of these results are doubtful; see the notes after them.", "structure": {"cell": {"a": 7.511, "b": 5.595, "c": 9.776}, "sites": [["Rb", "4c", 0.1483, 0.25, 0.0852], ["Eu", "4c", 0.0019, 0.25, 0.693], ["P", "4c", 0.2217, 0.25, 0.4151], ["O", "4c", 0.0168, 0.25, 0.4235], ["O", "4c", 0.2981, 0.25, 0.5628], ["O", "8d", 0.2161, 0.5226, 0.8383]], "relaxed_in": "r²SCAN", "starting_structure": "a calculated one from the Materials Project"}, "values": {"refractive_index_at_long_wavelengths": 1.7, "electronic_permittivity": 2.87, "refractive_index_at_589_nm": 1.72, "refractive_index_at_589_nm_by_polarisation": {"along a": 1.72, "along b": 1.71, "along c": 1.71}, "birefringence_at_long_wavelengths": 0.012, "birefringence_at_589_nm": 0.012, "abbe_number": 46, "onset_of_direct_absorption_at_1_per_μm_eV": 4.32, "onset_above_band_gap_eV": 0.74, "onset_of_direct_absorption_at_10_per_μm_eV": 4.75, "direct_absorption_at_589_nm_per_μm": 0, "efficiency_of_an_ideal_solar_cell_0.5_μm_thick_by_direct_absorption_percent": 0.2}, "ground_state": {"method": "r²SCAN", "program": "dft", "energy_above_hull_meV_per_atom": 0, "magnetic_order": "ferromagnetic", "kind_of_order_is_decided_in_this_method": false}, "notes_on_the_results": {"notes": ["Every transition is moved up by 2.17 eV, which makes the least direct gap 3.58 eV, as in HSE06. That is also its band gap.", "The transition across r²SCAN's least direct gap, at Γ, is weak: its Kane energy 2|p|²/m is 0.04 eV, as a mean over polarisations (0.09 along a, 0.02 along b and 0.02 along c). That is summed over the 8 transitions within about 0.03 eV of the lowest. No transition at that point up to 3.0 eV higher has a mean Kane energy of 1 eV.", "Direct absorption that is under 1 per μm, but can still matter in a thick piece, begins at the least direct gap of 3.58 eV.", "Some polarisation reaches 1 per μm at 4.18 eV, and at 4.50 eV all of them do, a spread of 0.32 eV. By axis, it is first reached at 4.18 eV along a, 4.33 eV along b and 4.50 eV along c.", "Up to 11 eV, the mean ε₂, smoothed, has peaks of 1.3 at 4.9 eV and 0.60 at 5.9 eV.", "The shift exceeds the gap that it corrects, so the strength of the absorption near the edge is uncertain. Where that absorption is strong, the index is uncertain too, even at long wavelengths. In a magnet one shift for all transitions is crude, and those within an ion's own shell, which colour many such crystals, are missing. r²SCAN misplaces the f levels of Eu, so the transitions from or to them are unreliable.", "The remaining notes are on the crystal's structure and ground state.", "The magnetic order is undecided, since the lowest states are too close to rank with confidence.", "The gap depends on the order: in r²SCAN and on the same k-points, another state, with opposed spins and no net moment, has a gap that is 0.18 eV wider."]}, "run_times": {"this_property": ["HSE06 single point with band energies (28 atoms, 24 k-points, bands at 5 k-points, spin-polarised): 1.8 min on 16 vCPUs (AMD EPYC).", "r²SCAN single point with independent-particle optics, 2 runs (28 atoms, 96 k-points, spin-polarised): 75 s (1 k-point for the optics, 85 empty bands) and 13 min (135 empty bands) on 16 vCPUs (AMD EPYC).", "Together these used 4.4 vCPU-hours."]}}